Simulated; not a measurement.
{"material": "amorphous SiO₂/largely crystalline HfO₂ with an oxide layer of 75% Ce and 25% Ta", "family": "dipole layers between amorphous silica and largely crystalline hafnia", "design": {"dopant": "Ce", "codopant": "Ta", "share": 25}, "added_cations_1e14_per_cm2": {"Ce": 5.44, "Ta": 1.81}, "method": "Learned potentials made this structure. NEP89 quenched the two films, and PET-MAD relaxed them, and then, with every mass set to 25 u, melted the middle of the stack at 5000 K, held it at 3200 K for 4.5 ps, cooled it to 1400 K in 9 ps and then to 100 K, and relaxed it. r²SCAN at 500 eV (PAW, Γ point, dipole correction) then relaxed it for up to 12 steps, towards 0.12 eV/Å. Atoms tagged 0 stayed where the potentials put them, and those tagged 2 moved as one body. The undoped stacks' and crystalline oxides' values were calculated beforehand in the DFT code, with the same PAW files. A threshold shift is the vacuum step of a blank, which is the same stack with a layer of HfO₂, less this stack's.", "check_against_measurements": "This method missed its check: for six elements, differences between mean shifts were 0.32 V off, where 0.25 was allowed and predicting no change gives 0.44. That supports a large change's direction, and not its size. The other quantities are unchecked. No measured shift was compared for Ce.", "limits": "There is no silicon channel, gate metal or fixed charge, and the layer was put at the interface by hand. The potentials have no explicit long-range electrostatics. PET-MAD's energies favour large dipoles more than r²SCAN's do, so it probably exaggerates differences between layers. The slab's free faces can set its gap. The melt's height is fixed by an assumed volume for each oxide, which the added thickness mostly repeats.", "note": "This is one small glass. Its step scatters from glass to glass by 0.6 to 1.2 V, depending on the layer, so only the mean of many is a prediction. A state's shares are as the DFT code divides it among the atoms, and another division would give other shares.", "zero_of_the_shifts": "The blank only adds HfO₂ to HfO₂, which should shift nothing, yet its vacuum step lies 0.26 ± 0.05 V from that of the stack with no layer, for an unknown cause. So the zero of these shifts is unsure by about that much, and those from the blank were mostly more negative than the measured ones.", "threshold_shift_of_all_cells_V": {"mean": -0.373, "standard_error": 0.055, "cells": 120, "mean_from_the_stack_with_no_layer": -0.098}, "left_out_of_the_mean_because": "the gap was under 0.2 eV", "r2SCAN": {"vacuum_step_hafnia_less_silica_eV": 0.143, "slab_gap_eV": 0.036, "highest_filled_state_shares": {"O": 0.95, "Si": 0.0, "Hf": 0.04, "Ce": 0.0, "Ta": 0.0}, "lowest_empty_state_shares": {"O": 0.03, "Si": 0.0, "Hf": 0.0, "Ce": 0.97, "Ta": 0.0}, "threshold_shift_V": -1.512, "largest_force_left_eV_per_angstrom": 0.102, "dopants": {"Ce": {"effective_coordination_number": 4.82, "oxygen_bond_angstrom": 2.216, "share_of_its_oxygens_on_Si": 0.5, "share_of_its_oxygens_on_Hf": 0.57}, "Ta": {"effective_coordination_number": 4.49, "oxygen_bond_angstrom": 1.914, "share_of_its_oxygens_on_Si": 0.4, "share_of_its_oxygens_on_Hf": 0.5}}, "Si_O_Si_bridges": 38, "oxygens_on_one_Si": 20, "O_O_bonds": 0}, "structure_from_the_learned_potentials": {"cell_angstrom": [10.5, 10.5, 30.0], "elements": "O O Si O O O O Si Si O O Si O O O Si O O Si Si Si O O Si O O O Si O O Si Si O O O O O Si Si O O O Si Si O O Si O O Si O O O O O O O O O Si O Si Si O O O O Si Si O O Si Hf O O O Hf Hf O O O Hf O Hf O Hf Hf O O Hf Hf O O O O Hf O O O O Hf Hf O Hf Hf O O O O O O O O O Hf Hf Hf Hf O O O O O Hf O O Hf O O O O Hf O O O Hf Hf O O O Hf O O O O O Ce Ce Ce Ta O O O O O O Ce Ce O O O O Ta O Ce O O O O", "tags": "1000101110101100011011011111001100111011010100010001010111100101000010001122121211112122222221222112121221121122111212221221111111121222112212211111111111111111111111111", "positions_angstrom": [[1.279, 1.266, 9.988], [0.514, 7.755, 8.218], [7.578, 5.099, 6.257], [5.448, 2.96, 7.611], [2.293, 3.055, 14.769], [6.96, 9.418, 6.039], [1.058, 6.526, 12.37], [7.705, 3.549, 12.094], [2.668, 0.518, 9.663], [1.35, 4.02, 5.672], [3.25, 8.037, 12.106], [0.034, 3.964, 6.657], [0.654, 9.19, 13.103], [3.148, 10.13, 13.529], [3.249, 5.728, 5.902], [6.077, 6.374, 8.51], [7.47, 6.648, 5.683], [10.049, 5.853, 10.086], [10.205, 1.579, 10.081], [3.808, 7.034, 6.667], [3.58, 2.602, 15.662], [6.815, 4.869, 12.032], [5.039, 7.69, 5.838], [1.973, 6.734, 15.528], [6.984, 5.031, 14.812], [9.904, 3.136, 9.75], [7.13, 2.487, 10.986], [6.592, 6.44, 11.721], [6.71, 7.757, 7.943], [0.316, 5.029, 7.848], [1.525, 10.396, 13.72], [3.859, 9.518, 12.167], [4.504, 6.445, 8.041], [2.979, 3.756, 7.744], [9.274, 4.152, 11.974], [3.316, 10.49, 11.015], [9.706, 2.732, 14.869], [4.164, 3.02, 8.568], [10.314, 4.354, 10.739], [2.874, 8.017, 15.901], [4.05, 3.232, 5.42], [2.097, 6.017, 9.427], [5.555, 2.891, 6.004], [2.651, 6.621, 12.621], [9.461, 0.794, 8.851], [3.743, 1.508, 8.976], [9.966, 0.881, 7.321], [2.012, 5.581, 16.669], [0.534, 10.145, 7.008], [2.902, 4.169, 6.152], [2.411, 9.718, 8.748], [6.117, 6.422, 10.135], [6.595, 4.036, 5.492], [2.814, 2.51, 17.09], [0.008, 2.388, 7.044], [8.258, 7.78, 14.605], [7.865, 7.472, 11.88], [4.692, 3.77, 15.582], [3.433, 5.537, 11.72], [0.559, 6.25, 8.859], [9.084, 4.483, 6.091], [0.251, 0.086, 16.357], [1.488, 8.949, 7.662], [0.432, 7.075, 15.134], [8.576, 0.774, 6.511], [6.12, 1.372, 5.829], [6.996, 5.216, 7.792], [7.029, 0.372, 6.765], [2.75, 4.873, 10.426], [2.605, 8.134, 6.776], [6.599, 0.377, 8.39], [6.583, 7.89, 6.319], [9.301, 1.134, 13.55], [5.983, 3.438, 19.454], [6.537, 5.581, 24.572], [1.618, 0.333, 22.766], [4.366, 3.963, 20.52], [2.729, 9.08, 23.048], [2.865, 8.875, 20.798], [9.395, 3.832, 22.568], [9.616, 0.021, 15.202], [1.788, 5.549, 19.088], [0.318, 2.166, 20.63], [9.68, 3.804, 20.453], [4.095, 2.083, 24.536], [1.702, 8.816, 19.019], [0.143, 0.33, 24.153], [4.148, 0.334, 22.572], [9.344, 2.083, 24.528], [2.732, 2.083, 23.057], [7.979, 5.581, 23.044], [9.342, 5.586, 24.524], [6.538, 9.076, 24.573], [8.24, 2.114, 20.852], [1.286, 2.081, 24.58], [5.394, 0.328, 24.157], [4.146, 3.83, 22.573], [0.209, 8.865, 20.501], [6.108, 5.817, 17.401], [6.864, 3.829, 22.765], [4.206, 7.395, 20.444], [5.392, 7.328, 24.151], [2.879, 6.23, 14.202], [5.393, 3.829, 24.158], [7.981, 2.08, 23.05], [0.313, 5.522, 20.588], [0.8, 1.216, 13.228], [1.615, 3.831, 22.767], [6.143, 0.523, 18.886], [5.7, 8.194, 19.513], [9.393, 7.33, 22.561], [6.865, 0.33, 22.763], [3.296, 9.912, 17.684], [8.27, 7.032, 18.886], [7.179, 9.364, 19.047], [0.14, 3.831, 24.156], [6.669, 8.716, 13.68], [2.729, 5.583, 23.05], [1.285, 5.584, 24.574], [9.397, 0.335, 22.565], [9.278, 4.862, 16.302], [4.143, 7.328, 22.566], [6.538, 2.077, 24.576], [7.381, 2.042, 18.875], [8.753, 0.44, 18.889], [0.407, 7.13, 18.638], [9.884, 0.306, 20.502], [5.706, 7.011, 12.986], [5.342, 8.997, 15.207], [5.494, 5.707, 20.529], [3.015, 7.194, 18.804], [0.14, 7.33, 24.148], [8.219, 9.102, 20.831], [1.612, 7.331, 22.756], [4.095, 9.079, 24.523], [7.979, 9.08, 23.042], [6.979, 5.373, 19.225], [1.674, 10.388, 15.39], [6.863, 7.33, 22.755], [1.287, 9.078, 24.573], [9.595, 7.189, 20.431], [9.344, 9.082, 24.518], [4.093, 5.584, 24.528], [3.231, 4.122, 18.939], [3.195, 2.271, 20.888], [7.826, 8.889, 17.171], [9.829, 7.541, 13.117], [9.22, 7.519, 16.838], [0.816, 3.545, 16.251], [3.693, 9.798, 15.917], [2.949, 5.615, 20.926], [7.734, 2.716, 13.501], [0.648, 3.879, 18.557], [0.376, 1.506, 17.08], [1.17, 0.222, 19.381], [1.406, 4.08, 10.953], [7.135, 0.431, 10.551], [5.212, 5.789, 15.599], [4.008, 3.941, 9.909], [5.466, 9.656, 12.135], [7.429, 2.588, 16.816], [9.394, 1.071, 11.371], [8.104, 3.661, 15.486], [8.232, 5.534, 20.957], [2.071, 2.058, 19.093], [0.302, 9.268, 17.284], [8.431, 3.954, 18.901], [7.895, 10.205, 12.992], [4.204, 1.11, 15.468]]}, "structure_after_r2SCAN": {"cell_angstrom": [10.5, 10.5, 30.0], "elements": "O O Si O O O O Si Si O O Si O O O Si O O Si Si Si O O Si O O O Si O O Si Si O O O O O Si Si O O O Si Si O O Si O O Si O O O O O O O O O Si O Si Si O O O O Si Si O O Si Hf O O O Hf Hf O O O Hf O Hf O Hf Hf O O Hf Hf O O O O Hf O O O O Hf Hf O Hf Hf O O O O O O O O O Hf Hf Hf Hf O O O O O Hf O O Hf O O O O Hf O O O Hf Hf O O O Hf O O O O O Ce Ce Ce Ta O O O O O O Ce Ce O O O O Ta O Ce O O O O", "tags": "1000101110101100011011011111001100111011010100010001010111100101000010001122121211112122222221222112121221121122111212221221111111121222112212211111111111111111111111111", "positions_angstrom": [[1.29, 1.325, 9.888], [0.514, 7.755, 8.218], [7.578, 5.099, 6.257], [5.448, 2.96, 7.611], [2.481, 3.395, 14.542], [6.96, 9.418, 6.039], [1.192, 6.668, 12.267], [7.728, 3.641, 12.063], [2.66, 0.535, 9.632], [1.35, 4.02, 5.672], [3.406, 8.115, 11.933], [0.034, 3.964, 6.657], [0.768, 9.352, 13.006], [3.267, 10.202, 13.448], [3.249, 5.728, 5.902], [6.077, 6.374, 8.51], [7.47, 6.648, 5.683], [10.058, 5.874, 10.091], [10.234, 1.64, 10.018], [3.808, 7.034, 6.667], [3.758, 2.898, 15.415], [6.914, 5.0, 11.964], [5.039, 7.69, 5.838], [2.184, 7.026, 15.413], [7.211, 5.315, 14.657], [9.932, 3.189, 9.685], [7.166, 2.56, 10.964], [6.685, 6.574, 11.676], [6.71, 7.757, 7.943], [0.316, 5.029, 7.848], [1.643, 10.57, 13.601], [3.951, 9.608, 12.075], [4.504, 6.445, 8.041], [2.979, 3.756, 7.744], [9.329, 4.14, 11.947], [3.285, 10.58, 11.007], [9.894, 3.004, 14.668], [4.164, 3.02, 8.568], [10.35, 4.373, 10.715], [3.022, 8.345, 15.761], [4.05, 3.232, 5.42], [2.106, 6.018, 9.405], [5.555, 2.891, 6.004], [2.789, 6.739, 12.52], [9.461, 0.794, 8.851], [3.743, 1.508, 8.976], [9.966, 0.881, 7.321], [2.277, 5.894, 16.558], [0.534, 10.145, 7.008], [2.902, 4.169, 6.152], [2.411, 9.718, 8.748], [6.128, 6.503, 10.124], [6.595, 4.036, 5.492], [3.04, 2.834, 16.86], [0.008, 2.388, 7.044], [8.427, 8.043, 14.469], [7.963, 7.611, 11.775], [4.923, 4.023, 15.356], [3.507, 5.578, 11.671], [0.559, 6.25, 8.859], [9.084, 4.483, 6.091], [0.425, 0.393, 16.239], [1.488, 8.949, 7.662], [0.637, 7.307, 14.997], [8.576, 0.774, 6.511], [6.12, 1.372, 5.829], [6.996, 5.216, 7.792], [7.029, 0.372, 6.765], [2.779, 4.893, 10.413], [2.605, 8.134, 6.776], [6.599, 0.377, 8.39], [6.583, 7.89, 6.319], [9.441, 1.372, 13.48], [6.356, 3.815, 19.323], [6.938, 5.965, 24.405], [2.019, 0.717, 22.599], [4.725, 4.35, 20.353], [3.13, 9.464, 22.881], [3.239, 9.268, 20.604], [9.796, 4.215, 22.4], [9.77, 0.27, 15.088], [2.149, 5.894, 18.931], [0.71, 2.508, 20.487], [10.077, 4.152, 20.285], [4.495, 2.467, 24.369], [2.039, 9.172, 18.888], [0.543, 0.713, 23.986], [4.549, 0.717, 22.405], [9.744, 2.466, 24.36], [3.133, 2.466, 22.89], [8.38, 5.964, 22.877], [9.742, 5.969, 24.356], [6.939, 9.46, 24.406], [8.632, 2.486, 20.687], [1.686, 2.465, 24.413], [5.794, 0.711, 23.99], [4.546, 4.214, 22.406], [0.587, 9.231, 20.375], [6.529, 6.135, 17.23], [7.265, 4.212, 22.598], [4.56, 7.761, 20.272], [5.793, 7.711, 23.983], [3.062, 6.479, 14.105], [5.794, 4.212, 23.991], [8.381, 2.463, 22.883], [0.691, 5.883, 20.44], [0.931, 1.382, 13.058], [2.016, 4.214, 22.6], [6.466, 0.9, 18.777], [6.023, 8.584, 19.324], [9.793, 7.713, 22.394], [7.266, 0.713, 22.596], [3.551, 10.281, 17.5], [8.606, 7.416, 18.747], [7.511, 9.747, 18.903], [0.541, 4.214, 23.989], [6.812, 8.91, 13.576], [3.13, 5.966, 22.883], [1.685, 5.967, 24.407], [9.797, 0.718, 22.398], [9.536, 5.154, 16.092], [4.544, 7.712, 22.399], [6.938, 2.461, 24.409], [7.725, 2.398, 18.757], [9.086, 0.801, 18.722], [0.747, 7.479, 18.495], [10.235, 0.67, 20.331], [5.832, 7.169, 12.952], [5.524, 9.256, 15.067], [5.859, 6.092, 20.348], [3.366, 7.549, 18.629], [0.541, 7.714, 23.981], [8.588, 9.472, 20.663], [2.012, 7.715, 22.589], [4.496, 9.462, 24.356], [8.38, 9.463, 22.875], [7.364, 5.715, 19.107], [1.822, 10.684, 15.254], [7.264, 7.714, 22.588], [1.687, 9.461, 24.406], [9.972, 7.554, 20.285], [9.745, 9.465, 24.351], [4.494, 5.967, 24.361], [3.612, 4.475, 18.738], [3.592, 2.649, 20.72], [8.089, 9.23, 17.011], [9.978, 7.652, 13.045], [9.484, 7.835, 16.752], [1.038, 3.846, 16.121], [3.878, 10.106, 15.734], [3.32, 5.979, 20.745], [7.766, 2.86, 13.487], [1.006, 4.204, 18.437], [0.542, 1.84, 16.897], [1.447, 0.577, 19.124], [1.436, 4.112, 10.959], [7.233, 0.493, 10.572], [5.445, 6.023, 15.532], [4.027, 3.945, 9.901], [5.556, 9.78, 11.979], [7.674, 2.91, 16.694], [9.442, 1.149, 11.315], [8.325, 3.941, 15.34], [8.619, 5.899, 20.783], [2.453, 2.388, 18.96], [0.502, 9.571, 17.146], [8.809, 4.304, 18.732], [7.915, 10.46, 12.857], [4.344, 1.395, 15.176]]}, "run_times": ["melt and quench of 2 cells with the learned potential PET-MAD, 64 runs (169 atoms): 2,068 to 5,326 s each on 4 vCPUs (AMD EPYC, Intel Xeon).", "r²SCAN relaxation, 127 runs (169 atoms): 461 to 5,617 s each on 16 vCPUs (AMD EPYC, Intel Xeon).", "HSE06 single point, 4 runs (169 atoms): 771 to 1,297 s each on 16 vCPUs (AMD EPYC, Intel Xeon)."]}